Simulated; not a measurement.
{"formula": "Gd2SiO4Te", "space_group": "Pbcm", "property": "magnetic ground state among collinear orders", "method": {"name": "r²SCAN", "program": "dft", "known_error": "On compounds whose moments are Gd's in our tests, it told rightly whether a magnet has a net moment or is an antiferromagnet in 74 of 88, and gave a net moment to 14 of the 68 antiferromagnets. Its competing phases and elements may have used any of our builds. Put on one zero, their energies agreed within 0.13 meV per atom in nine of ten, but about one magnetic run in fifty ended in another state."}, "notes": ["The moments are spins alone, and a site's is that within a sphere whose radius is about 0.4 of its atom's shortest bond.", "A label such as Gd1 counts that element's sites, in the structure's order.", "The values with spin–orbit coupling rest on a further run, with no atom moved and the spins started along c. All the others leave it out.", "The gap in r²SCAN is typically 20 to 30% too narrow, by our tests.", "With spin–orbit coupling a gap in r²SCAN is usually too narrow, so it needn't be nearer the real one than the gap without."], "caution": "Some of these results are doubtful; see the notes after them.", "values": {"magnetic_order": "antiferromagnetic", "kind_of_order_is_decided_in_this_method": true, "net_moment_μB_per_formula_unit": 0.0, "site_moments_μB": {"Gd1": [6.91, -6.91], "Gd2": [6.91, -6.91]}, "with_spin_orbit": {"sizes_of_spin_moments_μB": {"Gd": 6.88}}, "without_it_on_the_same_k_points": {"sizes_of_spin_moments_μB": {"Gd": 6.91}}, "list_of_orders": [{"order": "the ground state's order (spins opposed in all of the Gd1–Gd1 pairs at 3.80 Å, all of the Gd2–Gd2 pairs at 3.80 Å, all of the Gd1–Gd2 pairs at 3.84 Å, none at 4.43 Å, all of the Gd2–Gd2 pairs at 5.97 Å and all of the Gd1–Gd1 pairs at 6.73 Å)", "energy_meV_per_magnetic_atom": -2.3}, {"order": "spins opposed in all of the Gd1–Gd1 pairs at 3.80 Å, none of the Gd2–Gd2 pairs at 3.80 Å, all of the Gd1–Gd2 pairs at 3.84 Å, half at 4.43 Å, all of the Gd2–Gd2 pairs at 5.97 Å and all of the Gd1–Gd1 pairs at 6.73 Å", "energy_meV_per_magnetic_atom": -2.0}, {"order": "spins opposed in all of the Gd1–Gd1 pairs at 3.80 Å, all of the Gd2–Gd2 pairs at 3.80 Å, half of the Gd1–Gd2 pairs at 3.84 Å, half at 4.43 Å, all of the Gd2–Gd2 pairs at 5.97 Å and all of the Gd1–Gd1 pairs at 6.73 Å", "energy_meV_per_magnetic_atom": -1.7}, {"order": "parallel spins", "energy_meV_per_magnetic_atom": 0}]}, "structure": {"cell": {"a": 6.189, "b": 7.077, "c": 11.11}, "sites": [["Gd", "4c", 0.1109, 0.25, 0], ["Gd", "4d", 0.3889, 0.5345, 0.25], ["Si", "4c", 0.6127, 0.25, 0], ["O", "8e", 0.2296, 0.5736, 0.034], ["O", "8e", 0.4483, 0.2342, 0.6164], ["Te", "4d", 0.0943, 0.911, 0.25]], "relaxed_in": "r²SCAN", "starting_structure": "a measured one from the Crystallography Open Database"}, "ground_state": {"method": "r²SCAN", "program": "dft", "energy_above_hull_meV_per_atom": 0}, "notes_on_the_results": {"notes": ["By their coarse meshes of k-points, the list's energies can be several meV off.", "Spins are opposed in all of the Gd1–Gd1 pairs at 3.80 Å and in all of the Gd2–Gd2 pairs at 3.80 Å. The spins form alternating (100) layers, 1.4 to 1.7 Å apart. The pairs that Te bridges at over 140° are Gd–Te–Gd at 5.97 Å (141°) and 6.73 Å (152°), all opposed; and Gd–Te–Gd at 6.19 Å (148°), all parallel.", "This is the lowest state found from 42 collinear starts. The list's distances and energies, per Gd, are from rougher runs with fewer k-points, on the structure relaxed from parallel spins. With the full k-points, and relaxed only where that promised a gain, this state lies 2.3 meV per Gd below parallel spins. Relaxing this order promised next to no gain, so its structure is the one to which the parallel start relaxed. The list leaves out further states, from −1.7 up.", "The ground state's band edges weren't searched for again with spin–orbit coupling, so its gap with that may be too wide."]}}